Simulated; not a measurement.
{"formula": "CoF2", "space_group": "P4_2/mnm", "property": "the bulk modulus, at the volume where the RPA's energy is least", "method": {"name": "the RPA on the bulk modulus, starting from the crystal as relaxed in r²SCAN+U (U = 2.3 eV on Co)", "program": "VASP 6.6.1; our DFT code", "by_quantity": ["bulk modulus: RPA"], "in_general": "Exact exchange plus correlation in the random-phase approximation (RPA), on r²SCAN's orbitals, at five volumes, without vibrations. The ground state's own method gives the curve's shape. Against measurements listed by Goldzak et al. (2022) and Levämäki et al. (2014), it missed on average by 2% for seven simple insulators, 4% for ten nonmagnetic transition metals and 7% for five soft metals. r²SCAN missed by 3, 8 and 6%. VASP gives the exchange and correlation energies, or our DFT code for a soft metal, and in a check the other repeats them. Our own scripts choose the cells, combine and extrapolate the runs, and fit the curve.", "caveats": ["The error is judged from the energies' scatter and their changes with the settings, and from the error of the volume, on which a modulus depends steeply. It leaves out the RPA's own error."]}, "notes": ["VASP calculated the energy by the RPA, with exact exchange, on r²SCAN's orbitals, at 9.57, 10.58, 11.69, 12.92 and 14.28 Å³ per atom. The cell's shape changes as it does under a slight pressure in r²SCAN+U. At each volume, r²SCAN+U relaxed the atoms.", "The error is judged from the energies' scatter and their changes with the settings, and from the error of the volume, on which a modulus depends steeply. It leaves out the RPA's own error. The calculations went as far as 80 k-points."], "structure": {"cell": {"a": 4.689, "c": 3.189}, "sites": [["Co", "2a", 0, 0, 0], ["F", "4f", 0.3042, 0.3042, 0]], "relaxed_in": "r²SCAN+U (U = 2.3 eV on Co)", "starting_structure": "a measured one from the Crystallography Open Database"}, "values": {"bulk_modulus_by_the_RPA_in_GPa": 113}, "notes_on_the_results": {"notes": ["Bulk modulus by the RPA: 113 ± 16 GPa, at zero pressure and without vibrations. That is at 11.76 Å³ per atom, where its energy is least.", "From the same cells r²SCAN+U gives 114 GPa, at its own 11.69 Å³ per atom. The two methods' own moduli differ by no more than the error, so this doesn't settle which is the larger.", "At those volumes the RPA's energy lies 212, 57, 0, 23 and 125 meV per atom above the lowest of them, and r²SCAN+U's figures are 199, 46, 0, 38 and 132.", "It was run with spin, in the magnetic order that it was relaxed in. r²SCAN's orbitals give it up to 2.7 μB on an atom at the smallest volume, and 2.7 at the largest.", "r²SCAN+U's curve is scaled and tilted to fit the RPA's energies, which scatter about it by 7.6 meV per atom. The symmetry is kept, so nothing here tests whether the crystal is stable."], "on_the_method": {"uncertainty_of_the_calculation": {"bulk modulus": "15 GPa"}}}, "run_times": {"this_calculation": ["Our DFT code, r²SCAN+U relaxation in a fixed cell, 7 runs (6 atoms, 512 k-points, spin-polarised): from 12 s to 28 s (both of those: 3 steps) on 16 vCPUs, summing to 2.1 min."]}}